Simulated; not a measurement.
{"formula": "CsCdPbAs2", "space_group": "C2/m", "property": "relaxed structure and formation energy", "method": {"name": "r²SCAN+rVV10", "program": "dft"}, "notes": ["The values with spin–orbit coupling rest on a further run, with no atom moved. All the others leave it out.", "The hull is built from a list of measured and predicted phases of these elements, in the same method. Most of those were relaxed by a learned potential and then loosely by DFT, which in a few left the potential's cell as it was.", "Without spin–orbit coupling, which lowers free atoms of Tl, Pb, Bi and Po, the cohesive energy is too high.", "A label such as As1 counts that element's sites, in the structure's order.", "The formation energy is relative to bcc Cs, hcp Cd, fcc Pb and grey As.", "Our list of phases has no other structure of this formula, so none was compared.", "Without spin–orbit coupling, the gap in r²SCAN+rVV10 of a compound of Pb, Bi or Po can be far wider than the real one, as it is in PbTe and Bi₂Te₃."], "caution": "Some of these results are doubtful; see the notes after them.", "values": {"formation_energy_eV_per_atom": -0.359, "energy_above_hull_meV_per_atom": 35, "cohesive_energy_eV_per_atom": 2.63, "band_gap_eV": 0.42, "gap_is_direct": false, "least_direct_gap_eV": 0.51, "density_g_per_cm3": 6.51, "volume_Å3_per_atom": 30.71, "magnetic_order": "none", "formation_energy_with_spin_orbit_eV_per_atom": -0.35, "band_gap_with_spin_orbit_eV": 0.35, "least_direct_gap_with_spin_orbit_eV": 0.41, "dimensions_of_bonding": 3, "is_polar": false, "nearest_neighbours_Å": {"As–As": 2.4, "Cd–As": 2.65, "Pb–As": 2.8, "Cs–As": 3.62}, "neighbours": {"Cs": "6 As (2 at 3.62, 2 at 3.78 and 2 at 4.03 Å), 3 Pb (1 at 3.63 and 2 at 3.88 Å), 1 Cs at 3.68 Å and 3 Cd (2 at 3.89 and 1 at 3.95 Å) [distorted CsAs₆ trigonal prism; 1 more As at 4.59 Å]", "Cd": "4 As (2 at 2.65, 1 at 2.78 and 1 at 3.03 Å) [CdAs₄ tetrahedron, uneven bonds, angles 102 to 116°]", "Pb": "3 As (1 at 2.80 and 2 at 2.88 Å) [PbAs₃ trigonal pyramid]", "As1": "1 As at 2.40 Å, 1 Cd at 2.78 Å, 2 Pb at 2.88 Å and 2 Cs at 3.78 Å", "As2": "3 Cd (2 at 2.65 and 1 at 3.03 Å), 1 Pb at 2.80 Å and 4 Cs (2 at 3.62 and 2 at 4.03 Å)"}, "shortest_distances_of_other_pairs_Å": {"Cd–Cd": 3.57, "Cd–Pb": 3.93}, "lowest_mixture_of_other_formulas": [{"formula": "Cs2Cd5As4", "space_group": "Cmcm", "share_of_atoms": 0.44, "formation_energy_eV_per_atom": -0.433, "structure_is_by_analogy": true}, {"formula": "CsPbAs", "space_group": "C2/m", "share_of_atoms": 0.26, "formation_energy_eV_per_atom": -0.496, "structure_is_by_analogy": true}, {"formula": "Pb3As2", "space_group": "R-3m", "share_of_atoms": 0.189, "formation_energy_eV_per_atom": -0.105, "structure_is_from": "Alexandria"}, {"formula": "Cs3As7", "space_group": "Pbca", "share_of_atoms": 0.111, "formation_energy_eV_per_atom": -0.496, "structure_is_from": "the Materials Project"}], "energy_above_that_mixture_meV_per_atom": 35}, "structure": {"cell": {"a": 15.746, "b": 4.455, "c": 11.601, "beta": 131}, "sites": [["Cs", "4i", 0.149, 0, 0.1758], ["Cd", "4i", 0.1582, 0, 0.8435], ["Pb", "4i", 0.3866, 0, 0.5847], ["As", "4i", 0.0972, 0, 0.558], ["As", "4i", 0.409, 0, 0.1141]], "relaxed_in": "r²SCAN+rVV10", "before_relaxation": {"source": "a calculated one from the Alexandria database", "space_group": "C2/m", "cell": {"a": 15.557, "b": 4.55, "c": 12.279, "beta": 126.87}, "sites": [["Cs", "4i", 0.1693, 0, 0.1481], ["Cd", "4i", 0.0781, 0, 0.7656], ["Pb", "4i", 0.3554, 0, 0.5526], ["As", "4i", 0.0984, 0, 0.5589], ["As", "4i", 0.4652, 0, 0.1648]]}}, "notes_on_the_results": {"notes": ["DFT reaches this structure both by itself and after a learned potential has taken the relaxation's first steps. No distortion of lower symmetry was looked for, except any that an order of spins or orbitals brings, so the crystal may be unstable against one.", "With a gap as narrow as this crystal's, r²SCAN+rVV10 can put the wrong valley lowest, as it does in Ge.", "The crystal's relaxation moved far from the starting structure.", "Through its 4 As, Cd shares edges with 2 Cd, and corners with 2 Cd (Cd–As–Cd 115°) and 5 Pb. Through its 3 As, Pb shares corners with 5 Cd and 2 Pb (Pb–As–Pb 101°). That count leaves out Cs.", "No moments survive from a start with parallel spins.", "The band gap is indirect, from a point near k = (0.91, 0, −0.89) to the zone-boundary point k = (1, 0, −0.5). The least direct gap lies at a point near k = (0.86, 0, −0.81). Here k is in the reciprocal axes of the conventional cell.", "Spin–orbit coupling changes the gap by at most a third, and on average narrows the direct gaps by under a third of the least one, so the bands are taken not to be inverted by it."], "on_the_method": {"known_error": "On compounds with a large volume per atom in our tests, it missed measured formation enthalpies by 0.06 eV per atom and volumes by 1.7% on average. Its competing phases and elements may have used any of our builds. Put on one zero, their energies agreed within 0.13 meV per atom in nine of ten, but about one magnetic run in fifty ended in another state."}}, "run_times": {"relaxation_and_ground_state": ["The learned potential PET-MAD, first guess at the structure, which DFT may not use (10 atoms): 20 s on 4 vCPUs (Intel Xeon).", "r²SCAN+rVV10 single point, 3 runs (10 atoms): from 18 s (48 k-points) to 23 s (30 k-points, spin-polarised) on 4 vCPUs (Intel Xeon), summing to 62 s.", "r²SCAN+rVV10 single point, 3 runs (10 atoms): from 5 s (160 k-points) to 15 s (192 k-points) on 16 vCPUs, summing to 26 s.", "r²SCAN+rVV10 relaxation, 4 runs (10 atoms): from 8 s (81 k-points, 2 steps) to 50 s (81 k-points, 14 steps) on 16 vCPUs (Intel Xeon), summing to 83 s.", "r²SCAN+rVV10 single point with band energies, 3 runs (10 atoms, 81 k-points): from 10 s (bands at 22 k-points) to 22 s (bands at 112 k-points) on 16 vCPUs (Intel Xeon), summing to 42 s.", "r²SCAN+rVV10 single point with band energies, 2 runs (10 atoms, 81 k-points): 27 s (bands at 14 k-points) and 27 s (bands at 11 k-points) on 4 vCPUs (Intel Xeon).", "r²SCAN+rVV10+SOC single point with band energies, 2 runs (10 atoms, 48 k-points): 8 s (bands at 13 k-points) and 31 s (with a search for the band edges over many further k-points) on 16 vCPUs.", "Together these used 60 vCPU-minutes."]}}